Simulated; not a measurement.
{"title": "On α-AlF₃(01-12) with one added AlF₃ unit, one Al atom takes 1 NH₂ in exchange for the surface's halide", "sort": "ligand exchange", "process": "A model of a step in thermal atomic layer etching. Materials and reagents are varied systematically, so this pair needn't be a known or workable etch.", "surface": "α-AlF₃(01-12) with one added AlF₃ unit. The reacting atom is the added Al. It starts with 5 F as neighbours, of which 1 F is terminal.", "notation": "Each energy is that of its equation's right side less the left, so it's negative where energy is released. What isn't in square brackets is a gas.", "series": [{"series": "On fluorides and fluorinated surfaces, a metal atom takes 1 NH₂ in exchange for the surface's halide", "what_changes": "the surface", "here": "α-AlF₃(01-12) with one added AlF₃ unit"}, {"series": "On surfaces of AlF₃, a metal atom takes 1 NH₂ in exchange for the surface's halide", "what_changes": "the face or the site", "here": "α-AlF₃(01-12) with one added AlF₃ unit"}, {"series": "On α-AlF₃(01-12) with one added AlF₃ unit, one Al atom takes 1 of an anionic ligand in exchange for the surface's halide", "what_changes": "the ligand", "here": "NH₂"}, {"series": "On α-AlF₃(01-12) with one added AlF₃ unit, one Al atom takes one NH₂ after another", "what_changes": "their number", "here": 1}], "method": {"slab": "The slab was cut from the crystal, at r²SCAN+rVV10's lattice, as a stoichiometric and nonpolar one whose ending the learned potential PET-MAD chose. Both its sides were relaxed in r²SCAN+rVV10 before its lowest atoms were held. One formula unit was then put on top, in the lowest place that the potential found, as a model of a rough surface. For this record DFT relaxed all but the 56 held atoms of the slab's 196 (Al₄₉F₁₄₇), in a periodic cell of 13.87 by 13.87 Å at 88° (1.92 nm²) that is 32.5 Å high.", "dft": "Plane-wave PAW DFT in our DFT code, with a cutoff of 570 eV (around which the plane waves fade out), the Γ point alone, Gaussian smearing of 0.02 eV and a dipole correction. Each gas is one molecule in a box, at the same cutoff. Structures were converged on r²SCAN+rVV10's own forces, to 0.03 eV/Å unless a doubt says otherwise, by our optimiser, in which a learned potential only chooses the next point. Each energy is then a single point with a search for lower electronic states, magnetic ones included. The values in HSE06-D3(BJ), rev-vdW-DF2, RPBE and ωB97M-V are such single points on r²SCAN+rVV10's structures, and not those methods' own minima or saddles. RPBE has no dispersion term, so can put a state that dispersion binds, as it does a large adsorbed molecule, far too high.", "search": "Each changed surface was searched with the potential PET-MAD-S 1.6, learned from r²SCAN without spin, with D3(BJ) added, in 144 to 480 relaxations from random starts, short hot dynamics, ligands placed anew and hops of anions. Only forms in which every ligand is whole and bonded to the reacting atom, and no other metal atom has moved by over 1.6 Å, were counted. Those counts include a deeper search, from new starts and with more moves of anions, for the surface without its Al atom and 3 F. The vacancy was also searched without the limit on moves, which gained 0.1 eV at most. More starts were then made from these states' forms and their relatives' (with other ligands, or more or fewer, on this slab or a like one), and most were first relaxed and ranked with a second learned potential. Such a start led DFT to the given form of [the surface with 1 NH₂ on its Al atom and 1 F fewer]. This record's counts and times leave out that ranking, and the starts that weren't kept. Molecules' shapes and spins were searched with the learned potential OrbMol-v2. DFT relaxed the lowest one or few of each, and its own lowest is given. A lower form may exist.", "crystal": "The bulk crystal is AlF₃ in the space group R-3c, relaxed in r²SCAN+rVV10, with a 5×5×5 mesh of k-points."}, "known_errors": ["This sort missed our check against the temperatures at which chlorosilanes and TiCl₄ begin to etch fluoride powders, which tests only an order. Over 17 cases, the energy of an atom's whole removal from one flat face in r²SCAN+rVV10 put 28 of 38 like pairs (74%) in the measured order, where the mark was 75% and chance gives 50%. Those cases rest on seven slabs, and no other ligand or sort of surface was tested.", "A search with twice the effort and another seed led DFT to a form of one of the changed surfaces over 0.1 eV lower in 11 of 46 repeated cases (by up to 1.33 eV). Those repeats were made without any deeper search. On halides, slabs with 1.5 to 2.1 times the atoms changed 12 cases' energies by 0.076 eV on average (2.1% of their mean size), and by at most 0.22. VASP, on the same structures and where it found the same total moments, changed 26 cases' energies by 0.035 eV on average (1.3% of their mean size), and by at most 0.18. A finer k-mesh changed 24 cases' energies by 0.007 eV on average (0.2% of their mean size), and by at most 0.08.", "With two or more ligands on the atom, one search alone can miss a far lower form. ", "Molecules and crystals passed our check of the changes between like cases, against measured or tabulated enthalpies, which include the vibrations that these energies lack. r²SCAN+rVV10's mean errors, with their shares of the enthalpies' mean size, were 0.17 eV (5%) for 19 sublimations of halides, 0.10 eV (9%) for 13 gaseous dimers and adducts, 0.31 eV (33%) for 9 gas reactions that each exchange two to four F for Cl (half of it from InF₃ alone) and 0.33 eV (35%) for 4 reactions that form gaseous acetylacetonates. In the first two groups its values mostly lie above the enthalpies. On r²SCAN+rVV10's structures the four shares were 4, 8, 50 and 52% in HSE06-D3(BJ); 11, 10, 39 and 46% in rev-vdW-DF2; 43, 42, 41 and 53% in RPBE; 4, 5, 35 and 24% in ωB97M-V.", "Energies are electronic ones, extrapolated to no smearing, with no zero-point, thermal or entropy terms and no spin–orbit coupling. They hold for this slab and coverage, and the slab's size wasn't varied for this case.", "These are differences between minima. No barrier was calculated, nor any decomposition of the ligands, and each gas is the one written molecule, though some would condense or form larger ones."], "values": [{"quantity": "energy to take up the last ligand from its acid", "definition": "[the starting surface] + NH₃ → [the surface with 1 NH₂ on its Al atom and 1 F fewer] + HF", "eV": {"r²SCAN+rVV10": 0.17, "HSE06-D3(BJ)": 0.08, "rev-vdW-DF2": 0.09, "RPBE": 0.26, "ωB97M-V": 0.11}, "agreement": "The 4 methods with dispersion agree on the sign, and span 0.09 eV, or 53% of r²SCAN+rVV10's value. RPBE, without dispersion, has the same sign as r²SCAN+rVV10."}, {"quantity": "energy for the atom to leave with its ligands", "definition": "[the surface with 1 NH₂ on its Al atom and 1 F fewer] → [the surface without its Al atom and 3 F] + AlF₂(NH₂)", "eV": {"r²SCAN+rVV10": 4.2, "HSE06-D3(BJ)": 3.91, "rev-vdW-DF2": 3.59, "RPBE": 2.41, "ωB97M-V": 4.03}, "agreement": "The 4 methods with dispersion agree on the sign, and span 0.61 eV, or 15% of r²SCAN+rVV10's value. RPBE, without dispersion, has the same sign as r²SCAN+rVV10."}, {"quantity": "energy for the atom to leave as its plain halide", "definition": "[the starting surface] → [the surface without its Al atom and 3 F] + AlF₃", "eV": {"r²SCAN+rVV10": 3.51, "HSE06-D3(BJ)": 3.19, "rev-vdW-DF2": 2.85, "RPBE": 1.82, "ωB97M-V": 3.32}, "agreement": "The 4 methods with dispersion agree on the sign, and span 0.66 eV, or 19% of r²SCAN+rVV10's value. RPBE, without dispersion, has the same sign as r²SCAN+rVV10."}, {"quantity": "energy of the whole removal from this site", "definition": "[the starting surface] + NH₃ → [the surface without its Al atom and 3 F] + AlF₂(NH₂) + HF", "eV": {"r²SCAN+rVV10": 4.37, "HSE06-D3(BJ)": 3.99, "rev-vdW-DF2": 3.68, "RPBE": 2.66, "ωB97M-V": 4.14}, "agreement": "The 4 methods with dispersion agree on the sign, and span 0.69 eV, or 16% of r²SCAN+rVV10's value. RPBE, without dispersion, has the same sign as r²SCAN+rVV10."}, {"quantity": "energy of the whole removal from the bulk crystal", "definition": "[one Al atom's share of the bulk crystal] + NH₃ → AlF₂(NH₂) + HF", "eV": {"r²SCAN+rVV10": 4.29, "HSE06-D3(BJ)": 3.93, "rev-vdW-DF2": 3.66, "RPBE": 2.66, "ωB97M-V": 4.07}, "agreement": "The 4 methods with dispersion agree on the sign, and span 0.63 eV, or 15% of r²SCAN+rVV10's value. RPBE, without dispersion, has the same sign as r²SCAN+rVV10."}], "notes": ["With 1 NH₂, the Al atom has moved 3.4 Å from its site."], "states": {"about": "All of these are r²SCAN+rVV10's, unless a key names another method. An atom's number is its place in the cell, and a bonded neighbour is any atom within about 1.3 times the sum of the covalent radii. A slab's gap and edges are those of the whole thin slab at its k-points, surface states and underside included, so they aren't the material's own. Where a molecule has no bound empty level, its LUMO is a state of its box. The dipole is the whole cell's, and is positive where its positive end is on top. Numbers differ from state to state. Positions are those of the reacting atom, its ligands and their bonded neighbours, or of the atoms around a vacancy, with the vacuum along +z.", "each": [{"state": "the starting surface", "formula": "Al₄₉F₁₄₇", "bonded_neighbours_Å": {"Al193": "F195 1.63, F181 1.83, F196 1.84, F194 1.84, F183 1.85"}, "bonds_that_tie_it_to_the_surface_Å": {"Al193": [1.83, 1.84, 1.84, 1.85]}, "bader_charges_e": {"Al193": 2.64}, "gap_eV": {"r²SCAN+rVV10": 6.67, "HSE06-D3(BJ)": 8.11}, "band_edges_from_the_vacuum_eV": {"r²SCAN+rVV10": {"highest_filled": -9.94, "lowest_empty": -3.27}, "HSE06-D3(BJ)": {"highest_filled": -11.13, "lowest_empty": -3.02}}, "dipole_e_Å": 0.18, "positions_Å": "F181 3.50 0.83 16.38; F183 1.04 3.36 16.57; Al193 2.30 2.06 16.99; F194 1.07 0.82 16.41; F195 2.34 2.02 18.61; F196 3.59 3.25 16.41"}, {"state": "the surface with 1 NH₂ on its Al atom and 1 F fewer", "formula": "Al₄₉NH₂F₁₄₆", "other_starts_relaxed_by_dft_lie_higher_by_eV": [0.2, 0.23, 0.42], "bonded_neighbours_Å": {"Al193": "F195 1.64, F194 1.84, F178 1.91, F183 1.92, N196 1.96"}, "bonds_that_tie_it_to_the_surface_Å": {"Al193": [1.84, 1.91, 1.92]}, "ligands'_bonds_to_metal_atoms_Å": ["NH₂: N196–Al47 1.94, N196–Al193 1.96"], "rise_from_its_starting_place_Å": 0.0, "bader_charges_e": {"Al193": 2.61, "N196": -1.6, "sum over the ligands": -0.77}, "gap_eV": {"r²SCAN+rVV10": 6.67, "HSE06-D3(BJ)": 7.87}, "band_edges_from_the_vacuum_eV": {"r²SCAN+rVV10": {"highest_filled": -9.73, "lowest_empty": -3.06}, "HSE06-D3(BJ)": {"highest_filled": -10.68, "lowest_empty": -2.81}}, "dipole_e_Å": 0.42, "positions_Å": "Al47 0.40 0.37 14.69; F178 -2.53 0.91 16.47; F183 0.11 3.48 16.51; Al193 -1.12 2.10 16.99; F194 -2.31 3.33 16.32; F195 -1.28 2.24 18.61; N196 0.20 0.70 16.60; H197 1.09 0.96 17.02; H198 -0.06 -0.16 17.08"}, {"state": "NH₃", "formula": "NH₃", "bonded_neighbours_Å": {"H1": "N2 1.01"}, "bader_charges_e": {"H1": 0.35, "N2": -1.05}}, {"state": "HF", "formula": "HF", "bonded_neighbours_Å": {"H1": "F2 0.92"}, "bader_charges_e": {"H1": 0.72, "F2": -0.72}}, {"state": "the surface without its Al atom and 3 F", "formula": "Al₄₈F₁₄₄", "bonded_neighbours_Å": {"F180": "Al35 1.66", "F192": "Al45 1.66", "Al45": "F192 1.66, F173 1.84, F169 1.84, F182 1.85, F174 1.86, F168 1.90", "Al34": "F150 1.73, F173 1.76, F149 1.76, F148 1.76, F152 1.76", "Al47": "F146 1.73, F65 1.75, F169 1.76, F145 1.76, F175 1.76", "F182": "Al16 1.76, Al45 1.85", "Al16": "F101 1.73, F102 1.75, F100 1.76, F182 1.76, F103 1.76"}, "gap_eV": {"r²SCAN+rVV10": 6.76, "HSE06-D3(BJ)": 8.2}, "dipole_e_Å": 0.0, "positions_Å": "Al16 -2.95 3.88 14.53; Al34 3.98 3.88 14.53; Al45 0.55 3.86 14.92; Al47 0.38 0.41 14.53; F180 3.59 0.81 16.50; F182 -1.21 4.09 14.41; F192 0.24 4.27 16.49"}, {"state": "AlF₂(NH₂)", "formula": "AlNH₂F₂", "bonded_neighbours_Å": {"Al1": "F3 1.64, F2 1.64, N4 1.74"}, "bader_charges_e": {"Al1": 2.56, "F2": -0.88, "F3": -0.88, "N4": -1.59}, "homo_lumo_gap_eV": {"r²SCAN+rVV10": 5.66, "HSE06-D3(BJ)": 6.3}, "positions_Å": "Al1 8.09 7.69 7.57; F2 8.96 7.89 6.19; F3 6.99 6.49 7.65; N4 8.34 8.75 8.93; H5 7.85 8.69 9.81; H6 9.00 9.51 8.96"}, {"state": "AlF₃", "formula": "AlF₃", "bonded_neighbours_Å": {"Al1": "F4 1.63, F3 1.63, F2 1.63"}, "bader_charges_e": {"Al1": 2.6, "F4": -0.87}}]}, "run_times": ["r²SCAN+rVV10 relaxation in our DFT code, with the learned potential PET-MAD choosing the steps, 7 runs (192 to 198 atoms): 95 to 234 s each on 16 vCPUs (AMD EPYC, AMD EPYC 9755, Intel Xeon).", "r²SCAN+rVV10 single point in our DFT code, with a search for lower electronic states, 7 runs (192 to 198 atoms): 101 to 222 s each on 16 vCPUs (AMD EPYC, AMD EPYC 9755).", "search for low forms with the learned potential PET-MAD and D3(BJ), 5 runs (192 to 198 atoms): 2,200 to 7,269 s each on 16 vCPUs (AMD EPYC, Intel Xeon).", "search for low forms with the learned potential PET-MAD and D3(BJ) (196 atoms): 4,768 s on 32 vCPUs (AMD EPYC).", "rev-vdW-DF2 single point in our DFT code, with a search for lower electronic states, 4 runs (192 to 198 atoms): 75 to 195 s each on 16 vCPUs (AMD EPYC, AMD EPYC 9755).", "RPBE single point in our DFT code, with a search for lower electronic states, 4 runs (192 to 198 atoms): 63 to 131 s each on 16 vCPUs (AMD EPYC, AMD EPYC 9755, Intel Xeon).", "HSE06-D3(BJ) single point in our DFT code, with a search for lower electronic states (196 atoms): 17 s on one H200.", "ωB97M-V single point in our DFT code, with a search for lower electronic states (196 atoms): 52 s on one H200.", "HSE06-D3(BJ) single point in our DFT code, with a search for lower electronic states (198 atoms): 21 s on one H100.", "ωB97M-V single point in our DFT code, with a search for lower electronic states (198 atoms): 53 s on one H100.", "search for a molecule's low forms with the learned potential OrbMol-v2, 4 runs (2 to 6 atoms): 16 to 21 s each on 8 vCPUs (AMD EPYC, Intel Xeon).", "r²SCAN+rVV10 relaxation of a molecule in our DFT code, with the learned potential OrbMol-v2 choosing the steps, 4 runs (2 to 6 atoms): 12 to 60 s each on 16 vCPUs (AMD EPYC, Intel Xeon).", "r²SCAN+rVV10 single point of a molecule in our DFT code, with a search for lower electronic states, 4 runs (2 to 6 atoms): 29 to 81 s each on 8 vCPUs (AMD EPYC, Intel Xeon).", "rev-vdW-DF2 single point of a molecule in our DFT code, with a search for lower electronic states, 4 runs (2 to 6 atoms): 18 to 119 s each on 8 vCPUs (AMD EPYC, Intel Xeon).", "RPBE single point of a molecule in our DFT code, with a search for lower electronic states, 4 runs (2 to 6 atoms): 9 to 29 s each on 8 vCPUs (AMD EPYC, Intel Xeon).", "HSE06-D3(BJ) single point of a molecule in our DFT code, with a search for lower electronic states, 4 runs (2 to 6 atoms): 19 to 54 s each on 8 vCPUs (AMD EPYC, Intel Xeon).", "ωB97M-V single point of a molecule in our DFT code, with a search for lower electronic states, 4 runs (2 to 6 atoms): 63 to 191 s each on 8 vCPUs (AMD EPYC, Intel Xeon).", "HSE06-D3(BJ) single point in our DFT code, with a search for lower electronic states, 2 runs (192 atoms): 418 to 428 s each on 16 vCPUs (AMD EPYC).", "ωB97M-V single point in our DFT code, with a search for lower electronic states, 2 runs (192 atoms): 1,727 to 2,219 s each on 16 vCPUs (AMD EPYC).", "r²SCAN+rVV10 single point of the bulk crystal in our DFT code, with a search for lower electronic states (8 atoms): 4 s on 16 vCPUs (AMD EPYC).", "rev-vdW-DF2 single point of the bulk crystal in our DFT code, with a search for lower electronic states (8 atoms): 4 s on 16 vCPUs (AMD EPYC).", "RPBE single point of the bulk crystal in our DFT code, with a search for lower electronic states (8 atoms): 3 s on 16 vCPUs (AMD EPYC).", "HSE06-D3(BJ) single point of the bulk crystal in our DFT code, with a search for lower electronic states (8 atoms): 42 s on 16 vCPUs (AMD EPYC).", "ωB97M-V single point of the bulk crystal in our DFT code, with a search for lower electronic states (8 atoms): 23 s on one H200."]}